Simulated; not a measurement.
{"formula": "C11H19N4O4P", "space_group": "P-1", "property": "refractive index and optical absorption", "method": {"name": "r²SCAN+rVV10 by independent particles, moved to HSE06's gap, without excitons, local fields, phonons or spin–orbit coupling", "program": "dft", "known_error": "In our tests on three crystals of molecules or rare-gas atoms the refractive index was 6 to 9% too high, partly because their relaxed cells are denser than the measured ones."}, "notes": ["Local fields, which are strong in a molecule or a molecular ion, would lower the index most along its bonds, and can halve the birefringence, though they hardly changed a carbonate's.", "The onsets rest on HSE06's gap, which is too narrow in such crystals, and leave out excitons, which lower a real edge and so take back much of that error, or reverse it. In our two tests, that gap lay 0.3 and 0.4 eV above the measured edge of absorption.", "Coordinates of k are in the reciprocal axes of the conventional cell.", "The remaining notes are on the crystal's structure and ground state.", "In a crystal of molecules, the gap in r²SCAN+rVV10 was typically 35 to 45% narrower than by G₀W₀ in our tests."], "values": {"refractive_index_at_long_wavelengths": 1.66, "electronic_permittivity": 2.75, "refractive_index_at_589_nm": 1.68, "refractive_index_at_589_nm_by_polarisation": {"at 57° from c": 1.64, "at 38° from c": 1.65, "at 42° from b": 1.75}, "birefringence_at_long_wavelengths": 0.109, "birefringence_at_589_nm": 0.118, "abbe_number": 41, "onset_of_direct_absorption_at_1_per_μm_eV": 5.28, "onset_above_band_gap_eV": 0.02, "onset_of_direct_absorption_at_10_per_μm_eV": 5.57, "direct_absorption_at_589_nm_per_μm": 0, "efficiency_of_an_ideal_solar_cell_0.5_μm_thick_by_direct_absorption_percent": 0.0}, "structure": {"cell": {"a": 7.536, "b": 10.163, "c": 10.248, "alpha": 115.68, "beta": 104.91, "gamma": 95.8}, "sites": [["C", "2i", 0.02, 0.2779, 0.4414], ["C", "2i", 0.0471, 0.2013, 0.6547], ["C", "2i", 0.0756, 0.5712, 0.2253], ["C", "2i", 0.1086, 0.7387, 0.2915], ["C", "2i", 0.0921, 0.538, 0.8726], ["C", "2i", 0.099, 0.2077, 0.5358], ["C", "2i", 0.1695, 0.1294, 0.7112], ["C", "2i", 0.1836, 0.0952, 0.8393], ["C", "2i", 0.2105, 0.4905, 0.2491], ["C", "2i", 0.2857, 0.5275, 0.9415], ["C", "2i", 0.415, 0.5499, 0.3423], ["H", "2i", 0.0454, 0.0733, 0.8505], ["H", "2i", 0.0404, 0.2261, 0.3305], ["H", "2i", 0.1311, 0.7324, 0.5766], ["H", "2i", 0.1281, 0.7736, 0.2077], ["H", "2i", 0.0894, 0.3981, 0.5002], ["H", "2i", 0.1507, 0.7745, 0.9636], ["H", "2i", 0.2424, 0.7911, 0.3883], ["H", "2i", 0.1888, 0.2038, 0.1698], ["H", "2i", 0.2774, 0.1899, 0.948], ["H", "2i", 0.2405, -0.003, 0.8223], ["H", "2i", 0.2802, 0.4453, 0.983], ["H", "2i", 0.3213, 0.1194, 0.4464], ["H", "2i", 0.3589, 0.4925, 0.8572], ["H", "2i", 0.3697, 0.6369, 0.0373], ["H", "2i", 0.3903, 0.0327, 0.6349], ["H", "2i", 0.4366, 0.6239, 0.4635], ["H", "2i", 0.432, 0.8557, 0.9133], ["H", "2i", 0.483, 0.4578, 0.3321], ["H", "2i", 0.486, 0.6176, 0.3032], ["P", "2i", 0.3961, 0.0587, 0.1899], ["O", "2i", 0.2017, 0.1023, 0.1701], ["O", "2i", 0.3724, 0.9038, 0.0597], ["O", "2i", 0.46, 0.8194, 0.8137], ["O", "2i", 0.4661, 0.0696, 0.3485], ["N", "2i", 0.0523, 0.6721, 0.9018], ["N", "2i", 0.1309, 0.3427, 0.1708], ["N", "2i", 0.2432, 0.141, 0.5221], ["N", "2i", 0.287, 0.0953, 0.6292]], "relaxed_in": "r²SCAN+rVV10", "starting_structure": "a measured one from the Crystallography Open Database"}, "ground_state": {"method": "r²SCAN+rVV10", "program": "dft", "energy_above_hull_meV_per_atom": 145, "magnetic_order": "none"}, "notes_on_the_results": {"notes": ["Every transition is moved up by 0.89 eV, which makes the least direct gap 5.28 eV, as in HSE06. The band gap in HSE06 is 5.26 eV, and without phonons nothing is absorbed between the two.", "The transition across r²SCAN+rVV10's least direct gap, at the zone-boundary point k = (0.5, 0, −0.5), is forbidden or nearly so: its Kane energy 2|p|²/m is under 0.01 eV. The first transition at that point whose mean Kane energy is 1 eV or more lies 0.75 eV higher.", "Some polarisation reaches 1 per μm at 5.28 eV, and at 5.96 eV all of them do, a spread of 0.68 eV. The first polarisation lies at 18° from b and the last at 25° from b, 37° apart. In between, the strongest absorption falls back to 0.03 per μm, at 5.46 eV.", "Up to 12 eV, the mean ε₂, smoothed by 0.1 eV, has peaks of 0.39 at 5.6 eV, 3.7 at 6.1 eV and 1.7 at 7.6 eV.", "The remaining notes are on the crystal's structure and ground state.", "Its volume ends 6% smaller than in the measured structure from which it began. The calculation leaves out thermal and zero-point expansion."]}, "run_times": {"this_property": ["HSE06 single point with band energies (78 atoms, 12 k-points, bands at 6 k-points): 42 s on 32 vCPUs (Intel Xeon).", "r²SCAN+rVV10 single point with independent-particle optics (78 atoms, 36 k-points, 284 bands, k·p interpolation between the k-points): 2.0 min on 16 vCPUs (Intel Xeon).", "r²SCAN+rVV10 single point with independent-particle optics (78 atoms, 36 k-points, 1 k-point for the optics, 112 empty bands): 51 s on 16 vCPUs (Intel Xeon).", "Together these used 68 vCPU-minutes."]}}